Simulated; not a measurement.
{"formula": "Sr3RhPd", "space_group": "P2_1/c", "property": "orbital make-up of the electronic states", "method": {"name": "r²SCAN, with Löwdin's projections of the states", "program": "our DFT code", "known_error": "In our tests on 61 crystals, our DFT code and VASP agreed within 0.05 eV on a centre and 1 point on a share nine times in ten, but another choice of orbitals often changes a share by 10 to 60% of itself, and typically moves a centre by 0.1 eV, or by 0.3 for an early metal's d and 0.7 for a metal's p."}, "notes": ["Our DFT code projects the states on free atoms' orbitals, made orthogonal by Löwdin's method, and our own script averages over energy, so counts and shares are approximate.", "A shell's centre is the mean energy of the middle 80% of its filled states, over all its element's atoms, and its marks are the means around their 10% and 90% points. Its count includes its share of the bonds, so a formally empty shell has one too.", "Energies are from the Fermi level, and states are counted down to −12 eV. A shell may have gaps between its marks, so its centre is a mean and needn't be a level. Weight in a distant band can pull a mark far out, and the centre too.", "Densities of states are of both spins, and are converged to about 5%, except beside narrow peaks and in dips. Those at the Fermi level are averaged over about 0.1 eV, so beside a steep edge they take in its tail.", "The rest of the states lies in shells that aren't named, such as most elements' outer s, or in no orbital, as between the atoms. Most metals' empty p shells aren't projected on, so their neighbours' counts and shares take in part of that weight.", "The empty d shell of Sr is projected on for the shares, and not for the counts.", "The d shell of Sr is wide enough to take in part of the neighbours' states, so its weight at the Fermi level can be too high."], "caution": "The crystal's structure or ground state is in some doubt; see the notes after the results.", "values": {"filled_shells": {"Rh 4d": {"electrons_per_atom": 9.0, "centre_eV": -1.49, "lower_mark_eV": -2.4, "upper_mark_eV": -0.6}, "Pd 4d": {"electrons_per_atom": 9.7, "centre_eV": -2.5, "lower_mark_eV": -3.1, "upper_mark_eV": -1.9}}, "states_at_the_fermi_level_per_eV_per_atom": 0.46, "mean_states_per_eV_per_atom_in_ranges_from_the_fermi_level": {"−1.5 to 0 eV": 1.07, "−0.3 to 0 eV": 0.59, "0 to 0.3 eV": 0.47, "0 to 1.5 eV": 0.59}, "shares_at_the_fermi_level_percent": {"Sr 4d": 46, "Rh 4d": 22, "Pd 4d": 4, "the rest": 28}, "states_at_the_fermi_level_per_eV_per_atom_of_its_element": {"Sr 4d": 0.36, "Rh 4d": 0.51, "Pd 4d": 0.087}}, "structure": {"cell": {"a": 9.572, "b": 7.755, "c": 8.943, "beta": 109.33}, "sites": [["Sr", "4e", 0.0501, 0.019, 0.217], ["Sr", "4e", 0.2875, 0.6605, 0.1133], ["Sr", "4e", 0.3423, 0.1964, 1.0075], ["Rh", "4e", 0.0585, 0.1513, 0.5373], ["Pd", "4e", 0.409, 0.5279, 0.8419]], "relaxed_in": "r²SCAN", "starting_structure": "a calculated one from the Alexandria database"}, "ground_state": {"method": "r²SCAN", "program": "our DFT code", "energy_above_hull_meV_per_atom": 45, "magnetic_order": "ferromagnetic", "kind_of_order_is_decided_in_this_method": false}, "notes_on_the_results": {"notes": ["Within 1.5 eV of the Fermi level the density of states, per eV and atom and averaged over about 0.1 eV, is highest (1.89) at −1.25 eV. Within 1.5 eV of the Fermi level it is lowest (0.43) at +0.05 eV.", "The remaining notes are on the crystal's structure and ground state.", "The magnetic order is undecided, since the lowest states are too close to rank with confidence. DFT often gives a metal weak moments that the real one lacks, so this one's may not be real."]}, "run_times": {"this_property": ["Our DFT code, r²SCAN single point with density of states, 2 runs (20 atoms, 100 k-points, 576-point k-mesh for the density of states, spin-polarised): 19 to 22 min each on 16 vCPUs (Intel Xeon).", "Of these, the runs added for the analysis of the shells (methods run: r²SCAN) used 5.9 vCPU-hours.", "Of these, the runs added for the analysis of the Fermi level (methods run: r²SCAN) used 5.1 vCPU-hours.", "A calculation may also rest on runs that weren't added for it."]}}